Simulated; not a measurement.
{"formula": "BaFe(PO4)2", "space_group": "C2/m", "property": "plasma frequency and Fermi velocity", "method": {"name": "r²SCAN+U (U = 2.5 eV on Fe)", "program": "The DFT code and BoltzTraP2 26.3.1", "known_error": "In our tests on 28 metals, its plasma frequencies missed the measured ones by 13% in the median and were mostly too high, most of all in the magnets Fe and FeSn, at 1.7 and 2.6 times the measured."}, "notes": ["BoltzTraP2 interpolated the bands from 960 irreducible k-points. The sums over the Fermi surface are at 300 K, without spin–orbit coupling. The plasma frequency is Drude's, unscreened. All electrons are taken to have one mean free path λ, which isn't calculated. Correlations that make electrons heavier are left out.", "These figures depend on the U, and this method can leave a real Mott insulator metallic.", "These are the figures of the magnetic order that is given, and can change much with that order.", "The remaining notes are on the crystal's structure and ground state.", "r²SCAN+U can choose the wrong magnetic order, or give one to a crystal that really has none."], "caution": "The crystal's structure or ground state is in some doubt; see the notes after the results.", "structure": {"cell": {"a": 8.015, "b": 5.238, "c": 7.75, "beta": 95.85}, "sites": [["Ba", "2a", 0, 0, 0], ["Fe", "2c", 0, 0, 0.5], ["P", "4i", 0.3752, 0, 0.7008], ["O", "4i", 0.2374, 0, 0.5491], ["O", "4i", 0.3155, 0, 0.881], ["O", "8j", 0.0149, 0.2593, 0.3144]], "relaxed_in": "r²SCAN+U (U = 2.5 eV on Fe)", "starting_structure": "a calculated one, made by putting other elements into a structure from the Materials Project or the Crystallography Open Database and relaxing it with the learned potential PET-OMat"}, "values": {"plasma_frequency_eV": 1.02, "rms_fermi_velocity_1e5_m_per_s": 1.5, "resistivity_times_mean_free_path_1e-16_ohm_m2": 74.9, "lowest_plasma_frequency_eV": 0.36, "highest_plasma_frequency_eV": 1.24, "resistivity_times_mean_free_path_along_best_axis_1e-16_ohm_m2": 52.6, "resistivity_times_mean_free_path_along_worst_axis_1e-16_ohm_m2": 443, "spin_polarisation_of_current_percent": 99}, "ground_state": {"method": "r²SCAN+U", "program": "dft", "energy_above_hull_meV_per_atom": 57, "magnetic_order": "ferromagnetic", "kind_of_order_is_decided_in_this_method": false}, "notes_on_the_results": {"notes": ["The plasma frequency is 1.24 eV at 2° from a, 1.21 along b and 0.36 at 2° from the normal to the ab plane, with a root mean square of 1.02.", "The resistivity times λ is 52.6 × 10⁻¹⁶ Ω m² at 3° from a, 53.2 along b and 443 at 3° from the normal to the ab plane, with a harmonic mean of 74.9.", "The mean plasma frequency is 1.02 eV for the majority spin and 0.05 eV for the minority spin, which add in squares. In these sums the two spins have 0.24 and 0.00 states per eV and atom. With one relaxation time, the current's spin polarisation is 99%, in favour of the majority spin.", "The remaining notes are on the crystal's structure and ground state.", "The magnetic order is undecided, since the lowest states are too close to rank with confidence.", "The ground state's Fermi level lies about 0.3 eV below a gap of about 2.1 eV, with 1 hole between them for every 12 atoms.", "The crystal comes out as a metal with its U, which suits insulators: a U favours moments, and an order of charges or orbitals that would open a gap can be missed."]}, "run_times": {"this_property": ["r²SCAN+U single point with band energies, 6 runs (12 atoms, 1,024 k-points, spin-polarised): from 39 s (bands at 140 k-points) to 48 s (bands at 480 k-points) on 16 vCPUs (AMD EPYC), summing to 4.4 min.", "BoltzTraP2, band interpolation and Boltzmann transport, 3 runs (12 atoms, 7 bands): from 2 s (140 irreducible k-points) to 7 s (960 irreducible k-points) on 4 vCPUs (AMD EPYC), summing to 12 s.", "Together these used 71 vCPU-minutes."]}}